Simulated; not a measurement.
{"formula": "La2Ni2InAl", "space_group": "Cm", "property": "relaxed structure and formation energy", "method": {"name": "r²SCAN", "program": "dft", "known_error": "On alloys and other crystals with few anions or none in our tests, it missed measured formation enthalpies by 0.05 eV per atom and volumes by 1.5% on average. Its competing phases and elements may have used any of our builds. Put on one zero, their energies agreed within 0.13 meV per atom in nine of ten, but about one magnetic run in fifty ended in another state."}, "notes": ["A learned potential took the relaxation's first steps, and DFT finished it. No distortion of lower symmetry was looked for, except any that an order of spins or orbitals brings, so the crystal may be unstable against one.", "The hull is built from a list of measured and predicted phases of these elements, in the same method. Most of those were relaxed by a learned potential and then loosely by DFT, which in a few left the potential's cell as it was.", "In our tests the cohesive energies of 22 transition metals missed by 0.4 eV per atom on average, and a compound carries its elements' errors in proportion.", "The states at the Fermi level are averaged over about 0.1 eV.", "A label such as La1 counts that element's sites, in the structure's order.", "Our list of phases has no other structure of this formula, so none was compared."], "structure": {"cell": {"a": 11.682, "b": 4.44, "c": 5.161, "beta": 101.43}, "sites": [["La", "2a", 0, 0, 0], ["La", "2a", 0.252, 0, 0.6372], ["Ni", "2a", 0.3127, 0, 0.1738], ["Ni", "2a", 0.9047, 0, 0.4284], ["In", "2a", 0.5308, 0, 0.5015], ["Al", "2a", 0.715, 0, 0.1332]], "relaxed_in": "r²SCAN", "before_relaxation": {"source": "a calculated one from the Open Quantum Materials Database", "space_group": "Cm", "cell": {"a": 11.584, "b": 4.418, "c": 5.154, "beta": 100.61}, "sites": [["La", "2a", 0, 0, 0], ["La", "2a", 0.2512, 0, 0.6395], ["Ni", "2a", 0.3183, 0, 0.1769], ["Ni", "2a", 0.9075, 0, 0.4409], ["In", "2a", 0.5349, 0, 0.504], ["Al", "2a", 0.718, 0, 0.1376]]}}, "values": {"formation_energy_eV_per_atom": -0.538, "energy_above_hull_meV_per_atom": 17, "cohesive_energy_eV_per_atom": 4.4, "band_gap_eV": 0.0, "states_at_fermi_level_per_eV_per_atom": 0.49, "unenhanced_sommerfeld_coefficient_mJ_per_K2_per_mol_of_atoms": 1.16, "density_g_per_cm3": 6.8, "volume_Å3_per_atom": 21.87, "magnetic_order": "none", "dimensions_of_bonding": 3, "is_polar": true, "nearest_neighbours_Å": {"Ni–Al": 2.43, "La–Ni": 2.63, "Ni–In": 2.65}, "neighbours": {"La1": "5 Ni (2 at 2.67 to 2.94 and 3 at 3.36 to 3.58 Å, the nearest two 134° apart), 3 Al (2 at 3.32 and 1 at 3.53 Å), 4 In (2 at 3.37 and 2 at 3.47 Å) and 4 La (1 at 3.79, 2 at 3.83 and 1 at 3.96 Å)", "La2": "4 Ni (1 at 2.63, 1 at 2.72 and 2 at 3.17 Å, the nearest two 150° apart), 3 In (2 at 3.37 and 1 at 3.46 Å), 4 Al (2 at 3.38 and 2 at 3.48 Å) and 4 La (1 at 3.79, 2 at 3.83 and 1 at 3.96 Å)", "Ni1": "2 Al at 2.49 Å, 4 La (1 at 2.63, 1 at 2.72 and 2 at 3.36 Å), 2 Ni at 2.69 Å and 1 In at 2.76 Å", "Ni2": "1 Al at 2.43 Å, 2 In at 2.65 Å, 4 La (1 at 2.67, 1 at 2.94 and 2 at 3.17 Å) and 2 Ni at 2.69 Å", "In": "3 Ni (2 at 2.65 and 1 at 2.76 Å), 1 Al at 3.14 Å and 7 La (4 at 3.37, 1 at 3.46 and 2 at 3.47 Å)", "Al": "3 Ni (1 at 2.43 and 2 at 2.49 Å), 1 In at 3.14 Å and 7 La at 3.32 to 3.53 Å"}, "lowest_mixture_of_other_formulas": [{"formula": "LaNi2Al", "space_group": "R-3m", "share_of_atoms": 0.444, "formation_energy_eV_per_atom": -0.5, "structure_is_from": "Alexandria"}, {"formula": "La11Ni4In9", "space_group": "Cmmm", "share_of_atoms": 0.444, "formation_energy_eV_per_atom": -0.584, "structure_is_from": "the Materials Project"}, {"formula": "LaNi2Al3", "space_group": "Cmcm", "share_of_atoms": 0.111, "formation_energy_eV_per_atom": -0.654, "structure_is_from": "the Materials Project"}], "energy_above_that_mixture_meV_per_atom": 17}, "notes_on_the_results": {"notes": ["The formation energy is relative to double hcp La, ferromagnetic fcc Ni, tetragonal In and fcc Al.", "No lower state came from starting with parallel or opposed spins."]}, "run_times": {"relaxation_and_ground_state": ["The learned potential PET-OMat, first guess at the structure, which DFT may not use (6 atoms): 14 s on 4 vCPUs (AMD EPYC).", "r²SCAN single point, 9 runs (6 atoms): from 12 s (240 k-points, light settings) to 38 s (720 k-points) on 4 vCPUs (AMD EPYC), summing to 3.0 min.", "r²SCAN single point, 4 runs (12 atoms, spin-polarised, light settings): from 11 s (120 k-points) to 12 s (144 k-points) on 16 vCPUs (AMD EPYC), summing to 47 s.", "r²SCAN relaxation (6 atoms, 360 k-points, 7 steps): 18 s on 16 vCPUs (AMD EPYC).", "r²SCAN single point with band energies (6 atoms, 360 k-points, bands at 488 k-points): 16 s on 16 vCPUs (AMD EPYC).", "Together these used 35 vCPU-minutes."]}}